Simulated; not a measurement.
{"formula": "TbP5O14", "space_group": "P2_1/c", "property": "Bader charges", "method": {"name": "r²SCAN, with Bader's analysis of the density", "program": "our DFT code", "known_error": "In our tests on ten compounds of lanthanides with 4f in the core, our DFT code's charge on the lanthanide was 0.03 to 0.08 e higher than VASP's, and no other element's differed by more."}, "notes": ["Sites are numbered by element in the order of the structure's list, and are given only where an element's atoms differ by 0.05 e or more.", "A Bader charge is not an oxidation state: in a salt it's usually smaller, and in an alloy it also counts how the atoms share the space.", "Our own script averages the atoms' charges, and gives any maximum of the density on a bond between two like atoms of a non-metal or metalloid to those atoms.", "The remaining notes are on the crystal's structure and ground state.", "Tb is calculated as trivalent, with its 4f electrons held in the core, so their moment and levels are left out. Its PAW file is pslibrary's, regenerated with an added f projector that was set by agreement with VASP.", "Tb's filled 4f level can really lie above the anions' bands, and narrow the gap greatly.", "The gap in r²SCAN is usually too narrow, unless a real 4f level lies inside it."], "structure": {"cell": {"a": 8.728, "b": 8.876, "c": 12.895, "beta": 90.62}, "sites": [["Tb", "4e", 0.2224, 0.1906, 0.0015], ["P", "4e", 0.0098, 0.5068, 0.7008], ["P", "4e", 0.1835, 0.7438, 0.5001], ["P", "4e", 0.2522, 0.5461, 0.1657], ["P", "4e", 0.2747, 0.5514, 0.8355], ["P", "4e", 0.492, 0.0034, 0.8295], ["O", "4e", 0.0293, 0.687, 0.9938], ["O", "4e", 0.0859, 0.1192, 0.8539], ["O", "4e", 0.0892, 0.1174, 0.1476], ["O", "4e", 0.087, 0.5695, 0.2079], ["O", "4e", 0.1316, 0.6015, 0.7691], ["O", "4e", 0.2084, 0.5795, 0.4992], ["O", "4e", 0.2656, 0.0975, 0.3838], ["O", "4e", 0.2782, 0.0947, 0.609], ["O", "4e", 0.2756, 0.6934, 0.1011], ["O", "4e", 0.2941, 0.6864, 0.9122], ["O", "4e", 0.3605, 0.5791, 0.26], ["O", "4e", 0.4139, 0.5824, 0.7635], ["O", "4e", 0.4156, 0.1163, 0.1211], ["O", "4e", 0.4211, 0.1255, 0.8902]], "relaxed_in": "r²SCAN", "starting_structure": "a calculated one from the Materials Project"}, "values": {"mean_charges_e": {"Tb": 2.43, "P": 3.89, "O": -1.56}, "charges_of_unlike_sites_e": {"O1": -1.53, "O2": -1.54, "O3": -1.53, "O4": -1.6, "O5": -1.6, "O6": -1.55, "O7": -1.53, "O8": -1.53, "O9": -1.6, "O10": -1.6, "O11": -1.6, "O12": -1.6, "O13": -1.53, "O14": -1.53}, "mean_basin_volumes_Å3": {"Tb": 13.6, "P": 2.9, "O": 15.6}}, "ground_state": {"method": "r²SCAN", "program": "our DFT code", "energy_above_hull_meV_per_atom": 0, "magnetic_order_without_4f_moments": "none"}, "run_times": {"this_property": ["Our DFT code, r²SCAN single point with Bader charges (80 atoms, 36 k-points): 78 s on 16 vCPUs (AMD EPYC)."]}}